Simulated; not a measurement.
{"formula": "BaSrPtSi", "space_group": "R3m", "property": "plasma frequency and Fermi velocity", "method": {"name": "r²SCAN+rVV10", "program": "The DFT code and BoltzTraP2 26.3.1", "known_error": "In our tests on 28 metals, its plasma frequencies missed the measured ones by 13% in the median and were mostly too high, most of all in the magnets Fe and FeSn, at 1.7 and 2.6 times the measured."}, "notes": ["BoltzTraP2 interpolated the bands from 438 irreducible k-points. The sums over the Fermi surface are at 300 K, without spin–orbit coupling. The plasma frequency is Drude's, unscreened. All electrons are taken to have one mean free path λ, which isn't calculated. Correlations that make electrons heavier are left out."], "structure": {"cell": {"a": 4.284, "c": 25.7}, "sites": [["Ba", "3a", 0, 0, 0], ["Sr", "3a", 0, 0, 0.1663], ["Pt", "3a", 0, 0, 0.4201], ["Si", "3a", 0, 0, 0.7536]], "relaxed_in": "r²SCAN+rVV10", "starting_structure": "a calculated one from the Alexandria database"}, "values": {"plasma_frequency_eV": 2.88, "rms_fermi_velocity_1e5_m_per_s": 3.32, "resistivity_times_mean_free_path_1e-16_ohm_m2": 25.4, "lowest_plasma_frequency_eV": 1.19, "highest_plasma_frequency_eV": 3.43, "resistivity_times_mean_free_path_along_best_axis_1e-16_ohm_m2": 19.0, "resistivity_times_mean_free_path_along_worst_axis_1e-16_ohm_m2": 79.9}, "ground_state": {"method": "r²SCAN+rVV10", "program": "dft", "energy_above_hull_meV_per_atom": 88, "magnetic_order": "none"}, "notes_on_the_results": {"notes": ["The plasma frequency is 3.43 eV in the ab plane and 1.19 along c, with a root mean square of 2.88. On their own k-mesh, these sums have 0.98 states per eV and atom at the Fermi level.", "The resistivity times λ is 19.0 × 10⁻¹⁶ Ω m² in the ab plane and 79.9 along c, with a harmonic mean of 25.4."]}, "run_times": {"this_property": ["r²SCAN+rVV10 single point with band energies, 2 runs (4 atoms, 392 k-points): 17 s (bands at 66 k-points) and 24 s (bands at 169 k-points) on 4 vCPUs (AMD EPYC).", "r²SCAN+rVV10 single point with band energies, 3 runs (4 atoms, 392 k-points): from 10 s to 16 s (both of those: bands at 320 k-points) on 16 vCPUs (AMD EPYC), summing to 37 s.", "BoltzTraP2, band interpolation and Boltzmann transport, 3 runs (4 atoms, 3 bands): from 4 s (66 irreducible k-points) to 6 s (438 irreducible k-points) on 4 vCPUs (AMD EPYC), summing to 14 s.", "Together these used 14 vCPU-minutes."]}}